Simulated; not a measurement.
{"reaction": "ZrF4(NHMe2) → ZrF4 + HNMe2", "what": "Loss of NHMe2 from (dimethylamine)tetrafluorozirconium as a neutral molecule, in the gas", "ligands": {"NHMe2": "dimethylamine"}, "about": "Each species is calculated as one uncharged molecule in vacuum, in its lowest form found, whatever its form in a real solid, liquid or vapour. Molecules are chosen to fill series, and some have never been made.", "series": ["Loss of NHMe2 from MF4(NHMe2) as a neutral molecule, in the gas", "Loss of L from ZrF4L as a neutral molecule, in the gas", "Loss of NHMe2 from Zr(NHMe2)Z4 as a neutral molecule, in the gas"], "method": {"program": "The DFT code, in Gaussian basis sets, with all electrons and scalar relativity (X2C).", "structures": "Shapes, conformers and spins were searched with the learned potential OrbMol-v2. The lowest few of each spin were then relaxed in PBE0-D3(BJ), which also gave the harmonic vibrations. That used x2c-TZVPPall on C and H, and the energies' basis on other atoms.", "energies": "Single points on those structures, each with a search for lower electronic states, in x2c-TZVPPall (quadruple zeta from K on) with added diffuse functions, and with no counterpoise correction. Open shells are unrestricted, and so is a singlet where that lowers it. Each species has the spin that is lowest in ωB97M-V, which is the main method. ωB97M(2) is a double hybrid.", "CCSD(T)": "On restricted Hartree–Fock orbitals, in x2c-TZVPPall, plus MP2's change on going to x2c-QZVPPall with added diffuse functions. Hf to Hg instead have cc-pwCVTZ-PP and cc-pwCVQZ-PP, with core potentials. The valence is correlated, with any shells just under it, and the rest is frozen. It isn't extrapolated to a complete basis.", "thermal_terms": "An ideal gas at 1 bar, of rigid rotors with PBE0-D3(BJ)'s unscaled harmonic vibrations. The entropy of modes under about 100 cm⁻¹ is damped by Grimme's formula. Only one conformer counts, so entropies and free energies of floppy molecules are rough. All the methods share these terms, and the spin–orbit shift.", "charges_and_bond_orders": "Intrinsic charges and spin populations come from the DFT code's own form of intrinsic atomic orbitals, and bond orders are Wiberg–Mayer indices in similar orbitals.", "spin_orbit_coupling": "Its shift is that of self-consistent two-component PBE0, in a triple-zeta basis with spin–orbit core potentials on heavy atoms. A light degenerate radical has its first-order lowering instead, and a free F, Cl or Br atom has its hydride's shift plus that lowering (an atom's from the DFT code's built-in PBE atom)."}, "check_against_measurements": "This reaction counts as unchecked, as the check had too few cases like it. On 25 measured binding enthalpies of neutral ligands (mostly CO on transition metals, and amines and ethers on group 13), ωB97M-V is off by a mean of 13 kJ/mol (12%), and misses the marks that were set beforehand.", "check_of_the_search": "Of 139 random reactions that were searched again, with 2.5 times the effort and other random starts, 0 of 263 species and 2 of 32 saddles came out over 4 kJ/mol lower. The largest fall in a barrier was 41 kJ/mol (13%). The reaction enthalpies moved by a mean of 0.1 kJ/mol (0.04%). That leaves out 1 whose repeat hadn't ended.", "products_less_reactants": {"enthalpy_at_298_K_kJ_per_mol": {"ωB97M-V": 109.5, "PBE0-D3(BJ)": 102.7, "r²SCAN-D4": 106.2, "ωB97M(2)": 111.5, "CCSD(T)": 115.7}, "agreement": "The 5 values agree on its sign. They span 13 kJ/mol, or 12% of ωB97M-V's.", "its_parts_kJ_per_mol": {"ωB97M-V electronic energy": 117.9, "spin–orbit shift": 0.0, "PBE0-D3(BJ) zero-point energy": -8.6, "heating to 298 K": 0.1}, "PBE0-D3(BJ)_entropy_at_298_K_J_per_mol_K": 153, "ωB97M-V_Gibbs_energy_at_1_bar_kJ_per_mol": {"298 K": 64, "500 K": 31, "700 K": -1}, "D3(BJ)_dispersion's_part_of_PBE0's_value_kJ_per_mol": 13.8}, "the_broken_bond_in_PBE0-D3(BJ)": {"ligand": "NHMe2", "distances_Å": {"Zr–N": 2.442}, "bond_order": 0.28, "relaxed_force_constant_N_per_m": 84, "ligand's_intrinsic_charge_e": 0.17, "ligand's_Bader_charge_e": 0.1, "electronic_energy_to_part_the_unrelaxed_fragments_kJ_per_mol": 136, "their_relaxation_afterwards_kJ_per_mol": {"the rest": -23, "the ligand": -2}}, "ceilings_on_the_rate": {"method": "A rough ceiling, as no path was searched: the equilibrium constant, times the rate at which the two products would rejoin if every collision of hard spheres 5 Å across did so, and at most kT/h. A barrier to rejoining, a change of spin or the need to line up makes the real rate lower, perhaps by powers of ten. It's the forward rate alone, in the high-pressure limit, so a small molecule at a reactor's pressure can be far slower, and a surface far faster. The rates aren't checked against measurements, and an error of 10 kJ/mol changes one 8-fold at 300 °C. The methods share their entropies, whose error can be tenfold too, and isn't in the spread.", "200 °C": {"log10_of_the_rate_per_s": {"ωB97M-V": 5.9, "PBE0-D3(BJ)": 6.6, "r²SCAN-D4": 6.2, "ωB97M(2)": 5.7, "CCSD(T)": 5.2}, "spread_across_methods_in_powers_of_ten": 1.4, "in_ωB97M-V": {"set_by": "the products' parting", "ΔH_kJ_per_mol": 107, "log10_of_the_prefactor_of_exp(−ΔH/RT)_per_s": 17.7}}, "300 °C": {"log10_of_the_rate_per_s": {"ωB97M-V": 8.0, "PBE0-D3(BJ)": 8.6, "r²SCAN-D4": 8.3, "ωB97M(2)": 7.8, "CCSD(T)": 7.4}, "spread_across_methods_in_powers_of_ten": 1.2, "in_ωB97M-V": {"set_by": "the products' parting", "ΔH_kJ_per_mol": 106, "log10_of_the_prefactor_of_exp(−ΔH/RT)_per_s": 17.6}}, "400 °C": {"log10_of_the_rate_per_s": {"ωB97M-V": 9.5, "PBE0-D3(BJ)": 10.0, "r²SCAN-D4": 9.7, "ωB97M(2)": 9.3, "CCSD(T)": 9.0}, "spread_across_methods_in_powers_of_ten": 1.0, "in_ωB97M-V": {"set_by": "the products' parting", "ΔH_kJ_per_mol": 104, "log10_of_the_prefactor_of_exp(−ΔH/RT)_per_s": 17.5}}}, "species": [{"species": "ZrF4(NHMe2)", "name": "(dimethylamine)tetrafluorozirconium", "formula": "C2H7F4NZr", "spin": "singlet", "starts_relaxed": {"by the learned potential": 40, "by DFT, until clearly higher": 2}, "in_PBE0-D3(BJ)": {"bonds_to_the_centre": [{"ligand": "F", "count": 4, "distances_Å": {"Zr–F": 1.916}, "bond_order": 0.78, "relaxed_force_constant_N_per_m": 354, "ligand's_intrinsic_charge_e": -0.53}, {"ligand": "NHMe2", "count": 1, "distances_Å": {"Zr–N": 2.442}, "bond_order": 0.28, "relaxed_force_constant_N_per_m": 84, "ligand's_intrinsic_charge_e": 0.17}], "angles_degrees": {"F–Zr–F": [100, 116, 118], "F–Zr–N": [80, 180]}, "centre's_charge_e": {"intrinsic": 1.92, "Bader": 2.78}, "dipole_moment_D": 5.42, "highest_filled_level_eV": -8.87, "orbital_gap_eV": 8.27, "zero_point_energy_kJ_per_mol": 272.9, "entropy_at_298_K_J_per_mol_K": 440, "strongest_harmonic_infrared_bands_[cm⁻¹,km/mol]": [[214, 54], [620, 112], [643, 545], [935, 61], [3038, 79]], "atoms_Å": "Zr 0.000 0.000 0.000; F 1.815 -0.568 -0.229; F -0.614 1.348 -1.215; F -0.921 -1.524 -0.694; F -0.705 0.023 1.782; C 0.241 3.019 1.274; N 1.167 1.947 0.901; C 2.055 1.591 2.011; H -0.357 3.300 0.409; H -0.422 2.653 2.057; H 0.773 3.900 1.649; H 1.740 2.275 0.130; H 2.597 2.463 2.390; H 2.769 0.838 1.680; H 1.455 1.176 2.821"}}, {"species": "ZrF4", "name": "zirconium tetrafluoride", "formula": "F4Zr", "spin": "singlet", "starts_relaxed": {"by the learned potential": 16, "by DFT, until clearly higher": 3}, "in_PBE0-D3(BJ)": {"bonds_to_the_centre": [{"ligand": "F", "count": 4, "distances_Å": {"Zr–F": 1.891}, "bond_order": 0.84, "relaxed_force_constant_N_per_m": 410, "ligand's_intrinsic_charge_e": -0.49}], "angles_degrees": {"F–Zr–F": [109, 110]}, "centre's_charge_e": {"intrinsic": 1.98, "Bader": 2.78}, "dipole_moment_D": 0.0, "highest_filled_level_eV": -12.21, "orbital_gap_eV": 11.0, "zero_point_energy_kJ_per_mol": 21.3, "entropy_at_298_K_J_per_mol_K": 322, "strongest_harmonic_infrared_bands_[cm⁻¹,km/mol]": [[173, 78], [680, 639]], "atoms_Å": "Zr 0.000 0.000 0.000; F -0.240 1.356 -1.296; F 0.973 0.693 1.466; F 0.957 -1.440 -0.766; F -1.689 -0.608 0.596"}}, {"species": "HNMe2", "name": "dimethylamine", "formula": "C2H7N", "smiles": "CNC", "spin": "singlet"}], "run_times": ["search over shapes, conformers and spins, with the learned potential OrbMol-v2, 3 runs (5 to 15 atoms): 16 to 122 s each on 4 vCPUs (AMD EPYC).", "PBE0-D3(BJ) relaxations and vibrations, in the DFT code (15 atoms): 218 s on 8 vCPUs (AMD EPYC).", "single points in four functionals, with PBE0's charges and bond orders, in the DFT code (15 atoms): 122 s on 8 vCPUs (AMD EPYC).", "PBE0-D3(BJ) relaxations and vibrations, in the DFT code, 2 runs (5 to 10 atoms): 17 to 250 s each on 4 vCPUs (AMD EPYC).", "single points in four functionals, with PBE0's charges and bond orders, in the DFT code, 2 runs (5 to 10 atoms): 28 to 74 s each on 4 vCPUs (AMD EPYC).", "PBE0 single points without and with spin–orbit coupling, in the DFT code, 3 runs (5 to 15 atoms): 4 to 12 s each on 4 vCPUs (AMD EPYC).", "CCSD(T) in a triple-zeta basis, and MP2 in a quadruple-zeta one, in the DFT code (15 atoms): 397 s on 16 vCPUs (AMD EPYC).", "CCSD(T) in a triple-zeta basis, and MP2 in a quadruple-zeta one, in the DFT code, 2 runs (5 to 10 atoms): 11 to 29 s each on 8 vCPUs (AMD EPYC).", "PBE0-D3(BJ) single points of the two unrelaxed fragments, in the DFT code (5 atoms): 7 s on 4 vCPUs (AMD EPYC)."]}